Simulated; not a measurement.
{"formula": "In4As3P", "space_group": "P-43m", "property": "barrier to an ion's migration", "of": {"ion": "P", "charge": -3, "mechanism": "vacancy", "path": "the easiest"}, "method": {"name": "r²SCAN+rVV10 in a supercell, on paths from nudged elastic bands in the learned potential PET-MAD", "program": "The DFT code, with UPET 0.3.1 and ASE 3.30 for the paths", "known_error": "Ions with a charge of over 2, whose supercells err more, weren't tested against measurements, but plain r²SCAN missed 15 measured barriers of other vacancies by 0.12 eV on average."}, "caution": "The crystal's structure or ground state is in some doubt; see the notes after the results.", "values": {"barrier_eV": null}, "structure": {"cell": {"a": 6.032}, "sites": [["In", "4e", 0.246, 0.246, 0.246], ["As", "3c", 0, 0.5, 0.5], ["P", "1a", 0, 0, 0]], "relaxed_in": "r²SCAN+rVV10", "starting_structure": "an ordered model of a disordered alloy, made by putting other elements into a structure from the Materials Project or the Crystallography Open Database and relaxing it with the learned potential PET-OMat"}, "ground_state": {"method": "r²SCAN+rVV10", "program": "dft", "energy_above_hull_meV_per_atom": 3, "magnetic_order": "none"}, "notes_on_the_results": {"notes": ["No barrier is given, since with the charge of P as a simple ion, the vacancy's supercell has no gap left, so either that isn't its charge or the supercell is too small.", "The search ran in the learned potential PET-MAD, in a supercell of 64 atoms that repeats every 12.1 Å, with the crystal's lattice held. The vacancy is made by removing P³⁻, against a uniform background charge. A real vacancy may take a lower charge than that.", "Energies are counted from the vacancy's lowest form, and the potential's values, with the same correction for the cell's size, are in brackets. Those come from structures that the potential relaxed and DFT didn't. The hop calculated in r²SCAN+rVV10 is one of 6.03 Å along ⟨100⟩, with its saddle at 3.37 eV (4.16).", "DFT's steps broke off before they had settled the saddle at 3.37 eV, so that energy is only the last step's, and is no result. The potential's own energies, on structures that it relaxed and DFT didn't, give 4.16 eV. Taken as they stand, DFT's give a path in all three directions at 3.37 eV, which includes −0.15 eV for the cell's size, from structures that the potential relaxed and DFT didn't. That figure comes from a run that broke down, so it is no result.", "In the supercell the potential has 4.32 eV for the saddle that limits its own easiest path, and on the same structures, with no atom moved, a second potential, PET-OMat, has 3.60 eV.", "The remaining notes are on the crystal's structure and ground state.", "In r²SCAN+rVV10, a gap as narrow as this crystal's is often half the real one, or less."]}, "run_times": {"this_property": ["The learned potential PET-MAD, relaxations and nudged elastic bands for a vacancy's hops (63 atoms, at least 2 paths, minima and saddles relaxed again with 255 atoms): 17 min on 16 vCPUs (AMD EPYC).", "The learned potential PET-MAD, finite-difference Hessian to precondition DFT's steps, 2 runs (63 atoms): 33 to 35 s each on 4 vCPUs (Intel Xeon).", "r²SCAN+rVV10 single point, 13 runs (63 atoms, 4 k-points, charged cell): 15 to 24 s each on 16 vCPUs (AMD EPYC), summing to 4.3 min.", "Together these used 5.7 vCPU-hours."]}}